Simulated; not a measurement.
{"material": "amorphous SiO₂/largely crystalline HfO₂ with an oxide layer of 75% Zr and 25% Nb", "family": "dipole layers between amorphous silica and largely crystalline hafnia", "design": {"dopant": "Nb", "codopant": "Zr", "share": 75}, "added_cations_1e14_per_cm2": {"Nb": 1.81, "Zr": 5.44}, "method": "Learned potentials made this structure. NEP89 quenched the two films, and PET-MAD relaxed them, and then, with every mass set to 25 u, melted the middle of the stack at 5000 K, held it at 3200 K for 4.5 ps, cooled it to 1400 K in 9 ps and then to 100 K, and relaxed it. r²SCAN at 500 eV (PAW, Γ point, dipole correction) then relaxed it for up to 12 steps, towards 0.12 eV/Å. Atoms tagged 0 stayed where the potentials put them, and those tagged 2 moved as one body. The undoped stacks' and crystalline oxides' values were calculated beforehand in the DFT code, with the same PAW files. A threshold shift is the vacuum step of a blank, which is the same stack with a layer of HfO₂, less this stack's.", "check_against_measurements": "This method missed its check: for six elements, differences between mean shifts were 0.32 V off, where 0.25 was allowed and predicting no change gives 0.44. That supports a large change's direction, and not its size. The other quantities are unchecked. No measured shift was compared for Nb. No measured shift was compared for Zr.", "limits": "There is no silicon channel, gate metal or fixed charge, and the layer was put at the interface by hand. The potentials have no explicit long-range electrostatics. PET-MAD's energies favour large dipoles more than r²SCAN's do, so it probably exaggerates differences between layers. The slab's free faces can set its gap. The melt's height is fixed by an assumed volume for each oxide, which the added thickness mostly repeats.", "note": "This is one small glass. Its step scatters from glass to glass by 0.6 to 1.2 V, depending on the layer, so only the mean of many is a prediction. A state's shares are as the DFT code divides it among the atoms, and another division would give other shares.", "zero_of_the_shifts": "The blank only adds HfO₂ to HfO₂, which should shift nothing, yet its vacuum step lies 0.26 ± 0.05 V from that of the stack with no layer, for an unknown cause. So the zero of these shifts is unsure by about that much, and those from the blank were mostly more negative than the measured ones. This layer's mean shift is negative from the blank and positive from the stack with no layer, so the calculation doesn't show which way it moves a threshold.", "threshold_shift_of_all_cells_V": {"mean": -0.087, "standard_error": 0.065, "cells": 128, "mean_from_the_stack_with_no_layer": 0.178}, "r2SCAN": {"vacuum_step_hafnia_less_silica_eV": -1.414, "slab_gap_eV": 3.761, "highest_filled_state_shares": {"Si": 0.0, "O": 0.95, "Hf": 0.05, "Zr": 0.0, "Nb": 0.0}, "lowest_empty_state_shares": {"Si": 0.0, "O": 0.3, "Hf": 0.04, "Zr": 0.06, "Nb": 0.6}, "threshold_shift_V": -0.728, "largest_force_left_eV_per_angstrom": 0.076, "dopants": {"Nb": {"effective_coordination_number": 4.62, "oxygen_bond_angstrom": 1.911, "share_of_its_oxygens_on_Si": 0.1, "share_of_its_oxygens_on_Hf": 0.5}, "Zr": {"effective_coordination_number": 5.4, "oxygen_bond_angstrom": 2.071, "share_of_its_oxygens_on_Si": 0.27, "share_of_its_oxygens_on_Hf": 0.63}}, "Si_O_Si_bridges": 43, "oxygens_on_one_Si": 10, "O_O_bonds": 0}, "structure_from_the_learned_potentials": {"cell_angstrom": [10.5, 10.5, 29.0], "elements": "Si Si O O O Si O Si Si O O Si O O Si O O O O O O Si O O Si Si Si Si O O O Si O O O O Si O Si O O O O O Si O O O Si O O Si O Si O O Si O O O Si O Si O O O O O Si O Si O Hf O Hf O O O O O O O O O Hf Hf Hf Hf O O O O O O O Hf Hf Hf O O O O O Hf Hf O O O O Hf O Hf O O O Hf O Hf Hf O Hf O O Hf O O O O Hf Hf Hf O Hf O O O O O Hf O Hf O O O Zr Nb Zr O O O O O O O Zr Zr Zr Zr O O O Nb O O O O O O O", "tags": "1101001110111000010010110100001001100010000000110111110001011111001110111111111111212121212221121122212222212222121221221212122121211121211112221111111111111111111111111", "positions_angstrom": [[8.813, 5.265, 12.623], [5.726, 7.549, 9.331], [6.332, 1.3, 5.024], [3.634, 4.428, 11.78], [5.314, 8.679, 8.231], [4.929, 1.329, 5.878], [4.73, 2.015, 11.606], [7.619, 3.876, 10.387], [9.82, 0.388, 11.57], [9.841, 3.925, 6.751], [6.018, 4.129, 10.662], [8.34, 2.347, 12.945], [1.111, 3.796, 11.334], [1.359, 10.039, 5.271], [8.41, 9.022, 7.218], [3.289, 8.158, 5.451], [5.456, 6.79, 6.247], [8.505, 5.059, 11.044], [3.045, 9.826, 7.464], [9.927, 9.384, 6.789], [4.5, 6.631, 9.839], [8.284, 3.799, 7.213], [2.501, 1.832, 10.256], [9.547, 1.236, 12.934], [10.483, 0.13, 5.916], [8.137, 7.888, 13.127], [7.74, 1.018, 5.798], [6.879, 6.454, 6.942], [4.402, 2.863, 5.958], [0.426, 1.409, 6.786], [10.435, 1.464, 10.579], [3.821, 6.833, 6.23], [3.861, 0.31, 5.187], [5.669, 3.833, 13.348], [4.229, 5.107, 15.144], [8.003, 7.577, 6.613], [0.567, 2.962, 7.177], [3.082, 6.84, 7.708], [1.054, 2.55, 10.258], [7.867, 2.301, 6.785], [8.279, 9.181, 8.81], [9.19, 0.723, 5.045], [6.716, 6.516, 8.561], [3.444, 5.372, 5.604], [4.472, 10.071, 8.237], [1.948, 3.514, 6.603], [7.414, 1.772, 14.145], [4.28, 0.018, 9.794], [2.856, 9.693, 5.833], [1.451, 8.532, 14.013], [7.86, 2.561, 11.371], [3.471, 5.809, 8.869], [6.453, 8.388, 10.512], [5.644, 4.348, 14.908], [8.104, 3.951, 8.804], [0.556, 2.949, 8.795], [3.469, 4.04, 6.553], [1.796, 6.529, 15.854], [7.447, 10.14, 6.58], [9.482, 8.271, 13.945], [5.018, 3.6, 11.859], [3.102, 0.049, 12.223], [2.207, 5.03, 11.294], [1.989, 6.493, 11.924], [3.98, 4.497, 8.058], [5.157, 0.792, 7.411], [2.206, 5.338, 9.696], [8.326, 10.443, 11.025], [3.654, 0.957, 10.982], [7.414, 4.981, 6.517], [7.953, 9.017, 10.4], [8.692, 8.034, 11.537], [5.815, 3.806, 18.376], [9.334, 5.226, 20.067], [7.496, 1.393, 19.856], [2.291, 7.783, 20.285], [0.254, 10.071, 18.984], [0.512, 7.548, 18.239], [5.826, 0.115, 20.104], [7.854, 10.164, 18.87], [4.652, 0.224, 14.608], [10.012, 3.3, 15.666], [2.324, 9.515, 23.967], [5.894, 2.674, 20.248], [2.322, 2.831, 22.442], [2.212, 9.067, 18.592], [5.822, 8.08, 22.448], [7.647, 6.167, 19.909], [4.073, 6.676, 21.962], [6.512, 10.401, 16.48], [9.324, 9.511, 23.972], [7.572, 9.198, 22.155], [2.322, 1.455, 23.914], [7.526, 7.61, 18.473], [4.175, 2.464, 18.326], [4.075, 0.166, 23.539], [0.295, 8.062, 15.739], [7.455, 1.631, 16.122], [2.323, 6.705, 23.917], [0.573, 9.198, 22.152], [0.576, 6.677, 21.961], [2.015, 3.479, 16.333], [0.572, 3.948, 22.149], [5.823, 2.832, 22.442], [7.574, 0.164, 23.54], [2.32, 4.263, 23.968], [7.571, 6.678, 21.961], [9.602, 6.214, 15.902], [4.072, 1.427, 21.958], [7.573, 5.415, 23.541], [0.575, 1.426, 21.956], [9.323, 2.831, 22.442], [8.996, 8.519, 16.601], [5.824, 4.26, 23.971], [4.126, 10.02, 18.333], [4.072, 5.415, 23.543], [7.574, 1.427, 21.957], [5.969, 9.172, 18.658], [0.574, 5.414, 23.54], [9.323, 6.702, 23.915], [9.311, 8.802, 18.563], [4.073, 3.949, 22.154], [9.345, 2.147, 20.255], [9.323, 8.081, 22.446], [1.586, 9.337, 16.616], [4.076, 9.201, 22.15], [9.323, 1.451, 23.91], [2.33, 2.583, 20.249], [2.324, 8.081, 22.445], [4.085, 1.096, 19.817], [0.574, 0.166, 23.538], [7.27, 2.318, 18.071], [4.021, 6.416, 19.782], [2.395, 0.031, 20.071], [5.822, 9.509, 23.976], [5.775, 5.26, 19.929], [9.324, 4.261, 23.969], [7.398, 5.147, 17.963], [0.589, 4.905, 16.23], [0.689, 4.836, 18.167], [0.555, 6.23, 19.823], [5.824, 1.449, 23.909], [7.574, 3.949, 22.152], [5.82, 6.7, 23.917], [0.523, 7.762, 12.42], [5.691, 9.294, 15.112], [2.763, 10.1, 14.118], [10.22, 5.959, 12.861], [9.389, 0.954, 16.397], [6.894, 8.778, 13.718], [6.708, 5.517, 15.298], [9.324, 7.779, 20.328], [3.578, 7.516, 18.094], [1.559, 1.024, 14.824], [3.806, 6.703, 16.195], [0.687, 1.276, 19.89], [2.497, 3.7, 18.405], [7.708, 6.585, 16.584], [5.977, 3.214, 16.068], [2.395, 5.209, 19.938], [7.696, 6.344, 13.162], [0.542, 1.833, 16.174], [4.132, 5.057, 17.925], [0.3, 9.62, 11.642], [1.156, 1.927, 18.012], [3.979, 8.341, 14.882], [5.834, 7.873, 16.544], [5.604, 7.897, 20.187], [8.749, 3.854, 13.395]]}, "structure_after_r2SCAN": {"cell_angstrom": [10.5, 10.5, 29.0], "elements": "Si Si O O O Si O Si Si O O Si O O Si O O O O O O Si O O Si Si Si Si O O O Si O O O O Si O Si O O O O O Si O O O Si O O Si O Si O O Si O O O Si O Si O O O O O Si O Si O Hf O Hf O O O O O O O O O Hf Hf Hf Hf O O O O O O O Hf Hf Hf O O O O O Hf Hf O O O O Hf O Hf O O O Hf O Hf Hf O Hf O O Hf O O O O Hf Hf Hf O Hf O O O O O Hf O Hf O O O Zr Nb Zr O O O O O O O Zr Zr Zr Zr O O O Nb O O O O O O O", "tags": "1101001110111000010010110100001001100010000000110111110001011111001110111111111111212121212221121122212222212222121221221212122121211121211112221111111111111111111111111", "positions_angstrom": [[8.729, 5.241, 12.617], [5.708, 7.539, 9.326], [6.332, 1.3, 5.024], [3.591, 4.38, 11.69], [5.314, 8.679, 8.231], [4.929, 1.329, 5.878], [4.691, 1.953, 11.542], [7.573, 3.858, 10.354], [9.785, 0.375, 11.572], [9.841, 3.925, 6.751], [5.966, 4.077, 10.577], [8.256, 2.317, 12.885], [1.066, 3.751, 11.315], [1.359, 10.039, 5.271], [8.41, 9.022, 7.218], [3.289, 8.158, 5.451], [5.456, 6.79, 6.247], [8.422, 5.05, 11.039], [3.045, 9.826, 7.464], [9.927, 9.384, 6.789], [4.483, 6.62, 9.838], [8.284, 3.799, 7.213], [2.452, 1.775, 10.235], [9.519, 1.27, 12.904], [10.483, 0.13, 5.916], [8.073, 7.88, 13.055], [7.74, 1.018, 5.798], [6.879, 6.454, 6.942], [4.402, 2.863, 5.958], [0.426, 1.409, 6.786], [10.379, 1.419, 10.532], [3.821, 6.833, 6.23], [3.861, 0.31, 5.187], [5.612, 3.743, 13.239], [4.07, 4.956, 14.993], [8.003, 7.577, 6.613], [0.567, 2.962, 7.177], [3.082, 6.84, 7.708], [1.012, 2.499, 10.248], [7.867, 2.301, 6.785], [8.279, 9.181, 8.81], [9.19, 0.723, 5.045], [6.716, 6.516, 8.561], [3.444, 5.372, 5.604], [4.472, 10.071, 8.237], [1.948, 3.514, 6.603], [7.304, 1.672, 14.021], [4.269, -0.019, 9.784], [2.856, 9.693, 5.833], [1.368, 8.392, 13.923], [7.822, 2.529, 11.304], [3.454, 5.802, 8.866], [6.431, 8.376, 10.511], [5.5, 4.216, 14.796], [8.104, 3.951, 8.804], [0.556, 2.949, 8.795], [3.469, 4.04, 6.553], [1.687, 6.397, 15.697], [7.447, 10.14, 6.58], [9.414, 8.252, 13.868], [4.962, 3.537, 11.76], [3.05, -0.041, 12.15], [2.157, 4.981, 11.239], [1.93, 6.438, 11.874], [3.98, 4.497, 8.058], [5.157, 0.792, 7.411], [2.162, 5.318, 9.647], [8.286, 10.4, 11.068], [3.607, 0.902, 10.95], [7.414, 4.981, 6.517], [7.929, 8.999, 10.384], [8.683, 7.97, 11.47], [5.659, 3.622, 18.207], [9.197, 5.014, 19.86], [7.33, 1.189, 19.683], [2.124, 7.567, 20.105], [0.091, 9.893, 18.827], [0.374, 7.397, 18.044], [5.662, -0.094, 19.935], [7.694, 9.971, 18.714], [4.526, 0.124, 14.534], [9.861, 3.151, 15.518], [2.157, 9.26, 23.789], [5.711, 2.444, 20.076], [2.154, 2.576, 22.264], [2.064, 8.892, 18.44], [5.654, 7.825, 22.269], [7.503, 5.95, 19.724], [3.905, 6.422, 21.783], [6.396, 10.265, 16.34], [9.156, 9.256, 23.794], [7.404, 8.944, 21.977], [2.154, 1.2, 23.736], [7.374, 7.422, 18.318], [4.017, 2.287, 18.141], [3.907, -0.089, 23.361], [0.178, 7.925, 15.634], [7.334, 1.49, 15.991], [2.155, 6.45, 23.739], [0.405, 8.944, 21.974], [0.408, 6.423, 21.782], [1.877, 3.314, 16.152], [0.405, 3.694, 21.971], [5.655, 2.577, 22.264], [7.406, -0.09, 23.362], [2.152, 4.009, 23.79], [7.403, 6.424, 21.783], [9.478, 6.065, 15.768], [3.904, 1.173, 21.78], [7.405, 5.16, 23.362], [0.407, 1.172, 21.778], [9.155, 2.576, 22.263], [8.851, 8.365, 16.463], [5.656, 4.005, 23.793], [3.977, 9.852, 18.158], [3.904, 5.16, 23.364], [7.406, 1.172, 21.779], [5.802, 8.967, 18.508], [0.406, 5.16, 23.361], [9.155, 6.447, 23.736], [9.152, 8.622, 18.418], [3.905, 3.694, 21.976], [9.175, 1.936, 20.102], [9.155, 7.826, 22.268], [1.466, 9.234, 16.474], [3.908, 8.946, 21.972], [9.155, 1.196, 23.732], [2.176, 2.381, 20.072], [2.156, 7.826, 22.266], [3.931, 0.908, 19.63], [0.406, -0.089, 23.36], [7.146, 2.163, 17.926], [3.87, 6.198, 19.603], [2.236, -0.155, 19.892], [5.654, 9.254, 23.798], [5.623, 5.041, 19.774], [9.156, 4.007, 23.791], [7.241, 4.972, 17.793], [0.48, 4.758, 16.01], [0.563, 4.702, 17.947], [0.408, 6.035, 19.622], [5.656, 1.194, 23.731], [7.406, 3.694, 21.974], [5.652, 6.445, 23.739], [0.444, 7.701, 12.318], [5.578, 9.185, 14.967], [2.65, 9.977, 14.022], [10.158, 5.896, 12.863], [9.249, 0.793, 16.24], [6.818, 8.785, 13.562], [6.555, 5.384, 15.167], [9.176, 7.546, 20.15], [3.467, 7.355, 17.934], [1.427, 0.909, 14.649], [3.687, 6.578, 16.022], [0.524, 1.099, 19.71], [2.341, 3.517, 18.215], [7.586, 6.434, 16.426], [5.827, 3.074, 15.94], [2.235, 5.003, 19.76], [7.631, 6.343, 13.146], [0.395, 1.68, 16.002], [3.983, 4.888, 17.769], [0.274, 9.617, 11.661], [0.977, 1.784, 17.845], [3.884, 8.221, 14.72], [5.711, 7.748, 16.381], [5.439, 7.678, 20.023], [8.601, 3.829, 13.369]]}, "run_times": ["melt and quench of 2 cells with the learned potential PET-MAD, 64 runs (169 atoms): 2,537 to 5,374 s each on 4 vCPUs (AMD EPYC, Intel Xeon).", "r²SCAN relaxation, 128 runs (169 atoms): 93 to 1,081 s each on 16 vCPUs (AMD EPYC, Intel Xeon).", "HSE06 single point, 4 runs (169 atoms): 486 to 819 s each on 16 vCPUs (AMD EPYC, Intel Xeon)."]}